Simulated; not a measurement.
{"formula": "Cs2Ho2HfTe6", "space_group": "C2/m", "property": "refractive index and optical absorption", "method": {"name": "r²SCAN+rVV10 by independent particles, moved to HSE06's gap, without excitons, local fields, phonons or spin–orbit coupling", "program": "our DFT code", "known_error": "We have no test with 4f electrons held in the core, and in our tests on 54 other crystals with direct gaps over 1.2 eV, it missed the refractive index measured below the gap by 3% on average."}, "notes": ["If p, d or f levels of Te form a band edge, spin–orbit coupling mixes them, which can brighten a weak or forbidden transition, though not one that parity forbids, and can shrink the spread between polarisations. The 4f electrons of Ho are held in the core, so every transition from or to them is missing, and the real crystal can absorb light below these onsets.", "The onsets share the error of HSE06's gap. In our tests on six semiconductors with 4f electrons in the core, HSE06's gap was narrower than the measured one, mostly an edge of absorption, by 0.35 eV on average and by up to 0.6.", "The remaining notes are on the crystal's structure and ground state.", "Ho is calculated as trivalent, with its 4f electrons held in the core, so their moment and levels are left out. Its PAW file is pslibrary's, regenerated with an added f projector that was set by agreement with VASP.", "Without spin–orbit coupling, a narrow gap in r²SCAN+rVV10 of a compound of Sb, Te, Hg or Tl can be too wide as well as too narrow.", "With spin–orbit coupling a gap in r²SCAN+rVV10 is usually too narrow, so it needn't be nearer the real one than the gap without.", "The ground state's values with spin–orbit coupling are our DFT code's without it, plus the changes that VASP finds in r²SCAN, since our DFT code can't add it with our PAW files that hold 4f electrons in the core."], "caution": "Some of these results are doubtful; see the notes after them.", "values": {"refractive_index_at_long_wavelengths": 2.6, "electronic_permittivity": 6.78, "refractive_index_at_589_nm": 3.23, "refractive_index_at_589_nm_by_polarisation": {"perpendicular to the ab plane": 2.69, "along a": 3.43, "along b": 3.5}, "birefringence_at_long_wavelengths": 0.27, "birefringence_at_589_nm": 0.812, "abbe_number": null, "onset_of_direct_absorption_at_1_per_μm_eV": 2.16, "onset_above_band_gap_eV": 0.72, "onset_of_direct_absorption_at_10_per_μm_eV": 2.32, "direct_absorption_at_589_nm_per_μm": 0.57, "efficiency_of_an_ideal_solar_cell_0.5_μm_thick_by_direct_absorption_percent": 12.3}, "structure": {"cell": {"a": 7.453, "b": 12.891, "c": 9.413, "beta": 106.15}, "sites": [["Cs", "4g", 0, 0.1713, 0], ["Ho", "4h", 0, 0.332, 0.5], ["Hf", "2c", 0, 0, 0.5], ["Te", "4i", 0.2552, 0, 0.3138], ["Te", "8j", 0.227, 0.1576, 0.6883]], "relaxed_in": "r²SCAN+rVV10", "starting_structure": "a calculated one from the Alexandria database"}, "ground_state": {"method": "r²SCAN+rVV10", "program": "our DFT code", "energy_above_hull_meV_per_atom": 12, "magnetic_order_without_4f_moments": "none"}, "notes_on_the_results": {"notes": ["Every transition is moved up by 0.44 eV, which makes the least direct gap 2.04 eV, as in HSE06. The band gap in HSE06 is 1.44 eV, and without phonons nothing is absorbed between the two.", "The transition across r²SCAN+rVV10's least direct gap, at Γ, is weak: its Kane energy 2|p|²/m is 0.54 eV, as a mean over polarisations. That is summed over the 2 transitions within about 0.03 eV of the lowest. The first transition at that point whose mean Kane energy is 1 eV or more lies 0.24 eV higher.", "Some polarisation reaches 1 per μm at 2.09 eV, and at 2.51 eV all of them do, a spread of 0.42 eV. The first polarisation lies along b and the last perpendicular to the ab plane, 90° apart.", "Up to 9 eV, the mean ε₂, smoothed by 0.1 eV, has peaks of 10 at 2.7 eV, 9.0 at 5.4 eV and 7.4 at 6.1 eV.", "Light of 589 nm lies above the direct gap, so the index there is the real part of a complex one, which we haven't tested and which can change fast with the wavelength. The mean index rises by 0.8209 from 656 to 486 nm, for an Abbe number of 2.7, which doesn't count, since the crystal absorbs at or near those wavelengths.", "Sunlight (AM1.5G) offers 31.3 mA/cm² above the band gap of 1.44 eV, of which a film 500 nm thick on a mirror, with no reflection at its front, absorbs 11.9 by direct transitions. With only the radiative loss of a perfect absorber with that gap, a film's efficiency would be 12.3%. With so indirect a gap a real film also absorbs with a phonon's help, as silicon does, and could be far more efficient.", "Spin–orbit coupling, which is left out, narrows the least direct gap by an estimated 0.37 eV, and may move the onsets by as much. The absorption at 589 nm could then be much stronger. A solar cell's efficiency could be far from this one.", "The remaining notes are on the crystal's structure and ground state.", "The ground state's band edges weren't searched for again with spin–orbit coupling, so its gap with that may be too wide."]}, "run_times": {"this_property": ["Our DFT code, HSE06 single point with band energies (11 atoms, 45 k-points, bands at 7 k-points): 6.2 min on 32 vCPUs (Intel Xeon).", "Our DFT code, r²SCAN+rVV10 single point with independent-particle optics (11 atoms, 45 k-points, 169 bands, k·p interpolation between the k-points): 2.3 min on 4 vCPUs (Intel Xeon).", "Our DFT code, r²SCAN+rVV10 single point with independent-particle optics (11 atoms, 45 k-points, 1 k-point for the optics, 39 empty bands): 63 s on 4 vCPUs (Intel Xeon).", "Together these used 3.5 vCPU-hours."]}}